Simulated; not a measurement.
{"formula": "Sr3Ga3Ge2TaO14", "space_group": "P321", "property": "lattice thermal conductivity", "of": {"temperature_K": 600}, "method": {"name": "the phonons' Boltzmann equation with three-phonon, four-phonon and isotope scattering, and wave-like tunnelling between branches, on forces from r²SCAN", "program": "The DFT code, phono3py 4.13 and FourPhonon 1.3, with our own scripts for the force constants", "known_error": "In our test of r²SCAN near 300 K on 7 crystals with such strongly damped phonons, it was typically a factor of 1.4 from the measured value, and mostly too low."}, "notes": ["The crystal is taken as perfectly ordered, and any mixing of its elements on one kind of site, as in a solid solution, would usually lower the conductivity, and greatly if their masses differ widely.", "The conductivity is a mean over directions, for the perfect lattice as it is at 0 K, whether or not that survives to this temperature.", "The force constants were fitted to the forces in 62 randomly displaced supercells, with Born charges found by perturbation theory with r²SCAN.", "The strongest bonds set the cubic forces' share, which says little of a loosely held atom.", "The carriers' medians are weighted by the heat that each mode carries, and that of the free path needn't be the product of the other two. These medians follow whichever modes still carry the heat, so more scattering can raise them.", "Branches are counted from the lowest at each wavevector.", "The phonons' mesh has 225 wavevectors, and a listed mode's share of the heat is that of all its equivalent wavevectors together. The modes nearest Γ also stand for the longer waves that the mesh misses, so their shares, and those of the lowest frequencies, depend on the mesh. The four-phonon rates are sampled at random, so the lifetime and share of a mode that is scattered mostly that way can be far off.", "Tunnelling between branches is in the conductivity, and is left out of the shares of the heat and of the medians.", "The grains' walls are taken to scatter every phonon. The values by axis within one grain have the bulk crystal's tunnelling.", "An element's sites are numbered in the order in which the structure lists them.", "Wavevectors q are in the reciprocal axes of the conventional cell.", "The values leave out spin–orbit coupling.", "The remaining notes are on the crystal's structure and ground state.", "In a wide-gap oxide of Ti, V, Nb, Ta, Mo or W, the gap in r²SCAN is typically 0 to 15% below the measured edge of absorption, by our tests."], "caution": "Some of these results are doubtful; see the notes after them.", "values": {"conductivity_W_per_m_K": 1.1, "conductivity_by_axis_W_per_m_K": {"a": 1.1, "b": 1.1, "c": 1.3}, "isotopically_pure_conductivity_W_per_m_K": 1.1, "conductivity_in_100_nm_grains_W_per_m_K": 1.1, "conductivity_by_axis_within_one_100_nm_grain_W_per_m_K": {"a": 1.0, "b": 1.0, "c": 1.2}, "frequency_below_which_heat_is_carried_in_100_nm_grains_cm-1": {"50%": 59, "90%": 350}, "percent_of_heat_by_the_lowest_three_branches_in_100_nm_grains": 57, "lattice_thermal_diffusivity_mm2_per_s": 0.41, "isochoric_heat_capacity_MJ_per_m3_K": 2.81, "heat_carriers": {"median_free_path_nm": 2.6, "median_speed_km_per_s": 2.2, "median_lifetime_ps": 1.4, "percent_of_heat_capacity_that_carries_half_the_heat": 0.78}, "frequency_below_which_heat_is_carried_cm-1": {"50%": 51, "90%": 321}, "percent_of_heat_by_frequency_cm-1": {"0 to 100": 70, "100 to 200": 12, "200 to 300": 7, "300 to 400": 3, "400 to 500": 1, "500 to 600": 3, "over 600": 5}, "percent_of_heat_by_branch": {"1": 31, "2": 24, "3": 7, "4": 3, "5": 3, "6": 2, "7 to 69": 32}, "modes_that_carry_the_most_heat": [{"branch": 1, "at": "q = (1/5, 0, 0)", "equivalent_wavevectors": 6, "frequency_cm-1": 25, "speed_km_per_s": 2.6, "lifetime_ps": 9.3, "percent_of_heat": 8.5}, {"branch": 2, "at": "q = (1/5, 0, 0)", "equivalent_wavevectors": 6, "frequency_cm-1": 28, "speed_km_per_s": 2.9, "lifetime_ps": 5.0, "percent_of_heat": 5.5}, {"branch": 1, "at": "q = (0, 1/5, 1/9)", "equivalent_wavevectors": 6, "frequency_cm-1": 31, "speed_km_per_s": 2.5, "lifetime_ps": 7.2, "percent_of_heat": 4.8}, {"branch": 2, "at": "q = (0, 0, 1/9)", "equivalent_wavevectors": 2, "frequency_cm-1": 23, "speed_km_per_s": 3.1, "lifetime_ps": 12, "percent_of_heat": 4.1}, {"branch": 1, "at": "q = (0, 0, 1/9)", "equivalent_wavevectors": 2, "frequency_cm-1": 22, "speed_km_per_s": 3.0, "lifetime_ps": 13, "percent_of_heat": 4.1}, {"branch": 2, "at": "q = (1/5, 0, 1/9)", "equivalent_wavevectors": 6, "frequency_cm-1": 35, "speed_km_per_s": 2.8, "lifetime_ps": 3.9, "percent_of_heat": 3.3}, {"branch": 2, "at": "q = (0, 1/5, 1/9)", "equivalent_wavevectors": 6, "frequency_cm-1": 33, "speed_km_per_s": 2.5, "lifetime_ps": 4.6, "percent_of_heat": 3.0}, {"branch": 3, "at": "q = (1/5, 0, 0)", "equivalent_wavevectors": 6, "frequency_cm-1": 45, "speed_km_per_s": 3.9, "lifetime_ps": 1.4, "percent_of_heat": 2.8}], "heat_capacity_weighted_anharmonic_linewidth_percent_of_frequency": 6.6, "cubic_forces_at_classical_thermal_displacements_percent_of_harmonic": 23, "four_phonon_percent_of_heat_carrying_phonons_scattering": 26, "tunnelling_percent_of_conductivity": 55}, "structure": {"cell": {"a": 8.395, "c": 5.118}, "sites": [["Sr", "3e", 0.4248, 0, 0], ["Ga", "3f", 0.7516, 0, 0.5], ["Ge", "2d", "1/3", "2/3", 0.4688], ["Ta", "1a", 0, 0, 0], ["O", "2d", "1/3", "2/3", 0.8038], ["O", "6g", 0.0905, 0.2183, 0.7674], ["O", "6g", 0.1589, 0.6951, 0.3204]], "relaxed_in": "r²SCAN", "starting_structure": "a calculated one from the Materials Cloud three-dimensional crystals database, as copied in the data set Massive Atomic Diversity"}, "ground_state": {"method": "r²SCAN", "program": "dft", "energy_above_hull_meV_per_atom": 0, "magnetic_order": "none"}, "notes_on_the_results": {"notes": ["The conductivity would be 24% higher without four-phonon scattering, and unchanged in the relaxation-time approximation.", "Our own correction for the longest sound waves, which phono3py's mesh samples poorly, gives 7% of the conductivity.", "Tunnelling isn't calculated again for the mean values without four-phonon scattering, with one isotope of each element and in grains, but is held at 0.63 W/(m K).", "By the fitted force constants, the lowest optical mode at Γ is 57 cm⁻¹, with 67% of its kinetic energy on O (63% on O3) and 24% on Sr; and the lowest mode of the waves that double the cell, at M, is 52 cm⁻¹, moving the atoms mostly perpendicular to c, with 31% of its kinetic energy on Ta, 23% on Sr, 20% on O (12% on O2) and 17% on Ga.", "At 600 K its phonons are strongly damped. Heat then also shifts their frequencies, which is left out, and can change the value by a third or more.", "A separate calculation of its harmonic spectrum, by frozen waves, found no imaginary mode at its own wavevectors."]}, "run_times": {"this_property": ["Drawing of randomly displaced supercells: 2 s on 4 vCPUs (AMD EPYC).", "r²SCAN single point, 64 runs: from 9 s (69 atoms, 4 k-points) to 36 s (115 atoms, 2×2×2 k-mesh) on 16 vCPUs (AMD EPYC), summing to 18 min.", "r²SCAN single point, 2 runs (92 atoms, 2 k-points): 40 to 42 s each on 4 vCPUs (AMD EPYC).", "r²SCAN DFPT permittivity and Born charges with their ground state (23 atoms, 36 k-points, further k-points of its own for the field's response): 22 s on 16 vCPUs (AMD EPYC).", "phono3py and FourPhonon, phonon Boltzmann transport with three-phonon scattering and randomly sampled four-phonon processes, after a fit of force constants to given forces (23 atoms, 225 three-phonon q-points): 3.2 min on 16 vCPUs (AMD EPYC).", "Together these used 5.8 vCPU-hours."]}}